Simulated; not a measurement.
{"formula": "SbSiTe3", "space_group": "R-3", "property": "point defect", "of": {"defect": "As on Te's site"}, "method": {"name": "HSE06 supercell at one k-point, with the atoms held where r²SCAN+rVV10 left them after a search in PBEsol, and corrected for its size", "program": "VASP 6.6.1, with our DFT code for the band gap and the permittivities, and pydefect 0.10.1 for the correction", "known_error": "Only two deep acceptors' levels were checked, which were 0.06 and 0.13 eV deeper than measured."}, "notes": ["Charges from +1 to −1 were calculated, in a supercell of 50 atoms whose images lie 11.0 Å apart. There, at one mean-value k-point, away from Γ, VASP relaxed six defect structures with PBEsol, and then, with r²SCAN+rVV10, the best at each charge that the defect held. A relaxation stops, often at its first step in the second functional, once it is predicted to gain under 4 meV more in the first or 8 meV in the second, and that gain is counted. One that runs out of steps may have up to 50 meV left. The size correction (after Kumagai and Oba) uses a static permittivity of 11 to 45 by axis.", "Only the nearest neighbours are listed, so longer bonds may be left out.", "A shallow level's depth isn't the hybrid's own, since the model takes its mass and permittivity from the study in r²SCAN.", "The remaining notes are on the crystal's structure and ground state.", "Without spin–orbit coupling, a narrow gap in r²SCAN+rVV10 of a compound of Sb, Te, Hg or Tl can be too wide as well as too narrow.", "With spin–orbit coupling a gap in r²SCAN+rVV10 is usually too narrow, so it needn't be nearer the real one than the gap without."], "caution": "Some of these results are doubtful; see the notes after them.", "structure": {"cell": {"a": 7.204, "c": 21.642}, "sites": [["Sb", "6c", 0, 0, 0.1666], ["Si", "6c", 0, 0, 0.4468], ["Te", "18f", -0.0001, 0.3321, 0.5904]], "relaxed_in": "r²SCAN+rVV10", "starting_structure": "a calculated one from the Open Quantum Materials Database"}, "values": {"host_band_gap_eV": 0.92, "stable_charges": [0, -1], "transition_levels": [{"charges": "0/-1", "above_valence_band_eV": 0.01, "below_conduction_band_eV": 0.91, "kind": "shallow acceptor"}]}, "ground_state": {"method": "r²SCAN+rVV10", "program": "our DFT code", "energy_above_hull_meV_per_atom": 0, "magnetic_order": "none"}, "notes_on_the_results": {"notes": ["VASP then ran HSE06 on two of the defect's structures and on the perfect cell, with the atoms held. Those are the states that were stable in r²SCAN or might become so, and the hybrid hasn't tested any other charge. The valence-band top is the perfect cell's highest level, moved by r²SCAN's step from its k-point to the true top, and the gap of 0.9 eV is HSE06's by our DFT code. These values leave out spin–orbit coupling, which narrows the ground state's gap by 0.22 eV.", "As the Fermi level rises through the gap, the defect's charge goes from 0 to −1. (0/−1) is shallow: no deeper state of its hole was found, and a hydrogen-like model with a calculated band mass of 0.74 free-electron masses binds it by roughly 0.013 eV. No positive state was found to be stable in the gap.", "Counting from the valence-band top, the study from r²SCAN+rVV10's energies, in the same gap, has (0/−1) shallow, about 0.013 eV from the valence-band top by a hydrogen-like model.", "At a charge of −1, it has 1 Si at 2.36 Å and 2 Sb at 2.76 to 2.80 Å, where Te had 1 Si at 2.52 Å.", "In HSE06 some of the charge is in a band at a charge of 0, so that state is left out.", "These further numbers aren't settled. A state at a charge of 0 isn't counted, since some of the charge is in a band. If it is counted, then by HSE06's own states, at 0 and −1, (0/−1) lies 0.18 eV inside the valence band. The energy of so spread a hole depends on the cell. At its one k-point, the perfect crystal's highest filled level lies 0.31 eV below the valence-band top, and the hole gains up to 0.08 eV by exchange with itself."]}, "run_times": {"this_property": ["Our DFT code, r²SCAN single point, 2 runs (10 atoms): 11 s (32 k-points) and 14 s (5×5×5 k-mesh) on 4 vCPUs (Intel Xeon).", "Our DFT code, r²SCAN single point with band energies, 5 runs (10 atoms): from 12 s (4×4×4 k-mesh, bands at 4 k-points) to 41 s (81 k-points, bands at 90 k-points) on 4 vCPUs (Intel Xeon), summing to 1.7 min.", "Our DFT code, HSE06 single point with band energies (10 atoms, 4×4×4 k-mesh, bands at 2 k-points): 79 s on 16 vCPUs (AMD EPYC).", "Our DFT code, r²SCAN DFPT Γ-point phonons, permittivity and Born charges with their ground state (10 atoms, 5×5×5 k-mesh, further k-points of its own for the field's response): 8.8 min on 4 vCPUs (Intel Xeon 6975P-C).", "pydefect, finite-size charge corrections, 6 runs: 2 to 3 s each on 4 vCPUs (AMD EPYC), summing to 16 s.", "Its runs, timed or not, include those on the perfect crystal, and the semilocal search for the defect's structures."]}}